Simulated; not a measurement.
{"material": "amorphous SiO₂/largely crystalline HfO₂ with an oxide layer of 75% Ca and 25% Ra", "family": "dipole layers between amorphous silica and largely crystalline hafnia", "design": {"dopant": "Ca", "codopant": "Ra", "share": 25}, "added_cations_1e14_per_cm2": {"Ca": 5.44, "Ra": 1.81}, "method": "Learned potentials made this structure. NEP89 quenched the two films, and PET-MAD relaxed them, and then, with every mass set to 25 u, melted the middle of the stack at 5000 K, held it at 3200 K for 4.5 ps, cooled it to 1400 K in 9 ps and then to 100 K, and relaxed it. r²SCAN at 500 eV (PAW, Γ point, dipole correction) then relaxed it for up to 12 steps, towards 0.12 eV/Å. Atoms tagged 0 stayed where the potentials put them, and those tagged 2 moved as one body. The undoped stacks' and crystalline oxides' values were calculated beforehand in the DFT code, with the same PAW files. A threshold shift is the vacuum step of a blank, which is the same stack with a layer of HfO₂, less this stack's.", "check_against_measurements": "This method missed its check: for six elements, differences between mean shifts were 0.32 V off, where 0.25 was allowed and predicting no change gives 0.44. That supports a large change's direction, and not its size. The other quantities are unchecked. No measured shift was compared for Ca. No measured shift was compared for Ra.", "limits": "There is no silicon channel, gate metal or fixed charge, and the layer was put at the interface by hand. The potentials have no explicit long-range electrostatics. PET-MAD's energies favour large dipoles more than r²SCAN's do, so it probably exaggerates differences between layers. The slab's free faces can set its gap. The melt's height is fixed by an assumed volume for each oxide, which the added thickness mostly repeats.", "note": "This is one small glass. Its step scatters from glass to glass by 0.6 to 1.2 V, depending on the layer, so only the mean of many is a prediction. A state's shares are as the DFT code divides it among the atoms, and another division would give other shares.", "zero_of_the_shifts": "The blank only adds HfO₂ to HfO₂, which should shift nothing, yet its vacuum step lies 0.26 ± 0.05 V from that of the stack with no layer, for an unknown cause. So the zero of these shifts is unsure by about that much, and those from the blank were mostly more negative than the measured ones.", "threshold_shift_of_all_cells_V": {"mean": -1.107, "standard_error": 0.083, "cells": 127, "mean_from_the_stack_with_no_layer": -0.846}, "r2SCAN": {"vacuum_step_hafnia_less_silica_eV": -0.835, "slab_gap_eV": 3.968, "highest_filled_state_shares": {"O": 0.94, "Si": 0.0, "Hf": 0.05, "Ra": 0.0, "Ca": 0.01}, "lowest_empty_state_shares": {"O": 0.42, "Si": 0.0, "Hf": 0.57, "Ra": 0.0, "Ca": 0.0}, "threshold_shift_V": -0.987, "largest_force_left_eV_per_angstrom": 0.078, "dopants": {"Ca": {"effective_coordination_number": 4.99, "oxygen_bond_angstrom": 2.34, "share_of_its_oxygens_on_Si": 0.65, "share_of_its_oxygens_on_Hf": 0.48}, "Ra": {"effective_coordination_number": 6.97, "oxygen_bond_angstrom": 2.814, "share_of_its_oxygens_on_Si": 0.24, "share_of_its_oxygens_on_Hf": 0.82}}, "Si_O_Si_bridges": 42, "oxygens_on_one_Si": 12, "O_O_bonds": 0}, "structure_from_the_learned_potentials": {"cell_angstrom": [10.5, 10.5, 29.0], "elements": "O O Si O O O O O O Si Si Si Si O O Si O Si O O O Si Si O O Si O O Si O O O O Si O Si Si O O Si O O O O O O O O Si O O O Si O O O O Si Si Si Si O Si Si O O O O O Si O O Hf O O Hf O Hf Hf O O O Hf Hf O O Hf O Hf O Hf O O O Hf O Hf O O O O O Hf O O O O O O O O O O O O O O O O Hf O O Hf Hf O O O Hf O O Hf Hf O O O Hf O O Hf Hf O Hf Hf Hf O Ra O O Ca O Ca O O Ra O Ca Ca Ca Ca O", "tags": "1100100101001000111011101110101010011110011010010110010101100001001110102121212121212111222222121111122122221112111121111112112222112222122121221111111111111111", "positions_angstrom": [[8.135, 3.725, 13.682], [4.287, 8.574, 9.889], [0.344, 5.976, 6.221], [9.718, 9.804, 5.409], [3.405, 4.123, 9.922], [4.152, 6.838, 7.908], [7.251, 0.693, 5.293], [8.515, 6.206, 14.42], [0.529, 8.757, 7.528], [3.898, 9.786, 12.557], [0.458, 9.596, 8.9], [3.5, 6.407, 6.48], [3.932, 5.435, 10.656], [6.832, 5.11, 6.771], [0.654, 3.058, 7.952], [5.507, 4.121, 6.639], [4.956, 2.139, 10.43], [6.804, 9.418, 11.129], [7.832, 5.743, 9.14], [6.113, 8.684, 7.913], [3.045, 2.013, 8.43], [4.244, 2.853, 9.223], [7.036, 6.236, 10.474], [4.323, 5.068, 6.024], [8.156, 9.761, 12.043], [9.79, 9.584, 11.63], [0.509, 2.435, 16.003], [5.189, 3.599, 8.147], [1.473, 1.977, 8.818], [5.562, 2.706, 5.767], [2.767, 6.538, 10.405], [8.28, 10.356, 7.497], [4.412, 3.649, 14.354], [6.818, 10.139, 8.18], [4.544, 0.043, 5.377], [1.504, 1.324, 11.834], [1.366, 1.118, 16.297], [2.976, 0.501, 11.873], [6.884, 10.302, 9.788], [5.759, 1.071, 5.93], [3.595, 9.379, 7.528], [3.035, 8.452, 12.1], [6.13, 5.569, 13.79], [9.48, 6.137, 7.15], [1.678, 2.418, 12.98], [8.721, 3.647, 7.501], [3.735, 7.748, 5.518], [9.763, 9.361, 9.998], [0.486, 8.895, 5.894], [1.429, 2.14, 10.432], [6.987, 7.847, 10.755], [1.92, 6.02, 6.698], [4.563, 8.34, 8.332], [7.767, 5.609, 11.789], [1.916, 9.595, 5.449], [5.463, 5.829, 10.325], [0.292, 7.362, 5.324], [2.846, 8.138, 10.517], [4.572, 5.146, 13.772], [8.717, 0.44, 6.025], [3.476, 9.358, 5.899], [0.119, 4.393, 5.742], [10.071, 3.192, 6.736], [7.706, 5.242, 13.394], [9.642, 1.796, 6.024], [0.574, 0.648, 8.524], [1.711, 9.006, 9.807], [0.132, 0.468, 11.945], [0.972, 0.43, 17.783], [8.234, 5.179, 7.638], [5.472, 9.757, 12.051], [5.866, 0.78, 7.527], [6.603, 5.915, 22.18], [8.299, 9.827, 15.863], [4.854, 7.028, 21.889], [4.858, 5.039, 19.055], [6.602, 4.542, 23.652], [8.437, 1.482, 19.578], [1.356, 3.251, 23.28], [4.654, 7.103, 18.562], [3.105, 4.542, 23.651], [6.592, 0.718, 20.133], [8.355, 8.501, 23.276], [1.481, 10.1, 19.603], [1.357, 9.756, 21.693], [5.787, 5.233, 17.192], [9.942, 5.956, 16.175], [0.888, 10.295, 15.443], [3.103, 5.915, 22.177], [3.104, 9.792, 23.652], [10.104, 0.668, 22.176], [10.104, 4.544, 23.653], [3.104, 2.101, 23.707], [6.604, 7.351, 23.705], [2.299, 6.921, 18.37], [1.356, 4.506, 21.696], [9.996, 9.453, 16.897], [2.922, 1.536, 16.366], [10.255, 0.625, 20.165], [8.668, 4.799, 17.286], [3.119, 0.79, 19.982], [8.352, 4.506, 21.697], [8.355, 3.251, 23.279], [9.534, 3.142, 19.555], [10.104, 2.103, 23.704], [3.103, 7.35, 23.702], [4.854, 1.78, 21.889], [10.104, 7.354, 23.704], [8.54, 7.912, 17.651], [8.613, 0.038, 18.242], [6.61, 5.636, 20.003], [8.353, 9.756, 21.692], [5.796, 8.384, 16.199], [9.552, 6.145, 19.938], [4.263, 3.147, 18.814], [2.768, 8.512, 19.7], [8.354, 7.03, 21.888], [10.372, 7.89, 15.662], [7.036, 2.907, 18.886], [4.656, 6.745, 16.46], [4.833, 9.866, 18.458], [6.887, 8.545, 19.472], [8.864, 7.982, 19.595], [6.604, 0.665, 22.179], [3.081, 5.711, 20.01], [3.719, 9.783, 14.119], [10.104, 9.794, 23.645], [1.355, 8.501, 23.276], [4.854, 9.753, 21.695], [1.356, 1.782, 21.889], [8.266, 4.63, 19.219], [5.144, 1.4, 18.933], [4.855, 4.504, 21.694], [6.605, 2.101, 23.705], [6.605, 9.792, 23.651], [4.855, 8.499, 23.278], [0.612, 4.991, 14.988], [8.354, 1.782, 21.888], [3.104, 0.665, 22.18], [6.945, 9.479, 17.434], [1.354, 7.031, 21.887], [4.865, 8.56, 19.877], [10.103, 5.916, 22.18], [4.855, 3.25, 23.278], [3.762, 6.199, 14.681], [1.554, 3.428, 19.257], [10.351, 8.51, 12.664], [0.7, 5.977, 17.738], [8.574, 8.41, 14.126], [0.193, 8.634, 18.859], [10.312, 3.167, 13.995], [3.258, 5.333, 17.438], [2.915, 7.963, 16.717], [6.825, 3.14, 15.995], [6.035, 0.903, 17.148], [1.7, 8.33, 14.325], [4.039, 10.054, 16.242], [2.488, 3.904, 15.738], [3.974, 2.649, 12.296], [3.952, 5.066, 12.259]]}, "structure_after_r2SCAN": {"cell_angstrom": [10.5, 10.5, 29.0], "elements": "O O Si O O O O O O Si Si Si Si O O Si O Si O O O Si Si O O Si O O Si O O O O Si O Si Si O O Si O O O O O O O O Si O O O Si O O O O Si Si Si Si O Si Si O O O O O Si O O Hf O O Hf O Hf Hf O O O Hf Hf O O Hf O Hf O Hf O O O Hf O Hf O O O O O Hf O O O O O O O O O O O O O O O O Hf O O Hf Hf O O O Hf O O Hf Hf O O O Hf O O Hf Hf O Hf Hf Hf O Ra O O Ca O Ca O O Ra O Ca Ca Ca Ca O", "tags": "1100100101001000111011101110101010011110011010010110010101100001001110102121212121212111222222121111122122221112111121111112112222112222122121221111111111111111", "positions_angstrom": [[8.131, 3.812, 13.601], [4.275, 8.589, 9.881], [0.344, 5.976, 6.221], [9.718, 9.804, 5.409], [3.358, 4.174, 9.814], [4.152, 6.838, 7.908], [7.251, 0.693, 5.293], [8.454, 6.323, 14.326], [0.529, 8.757, 7.528], [3.844, 9.838, 12.511], [0.458, 9.596, 8.9], [3.5, 6.407, 6.48], [3.903, 5.438, 10.618], [6.832, 5.11, 6.771], [0.654, 3.058, 7.952], [5.507, 4.121, 6.639], [4.905, 2.196, 10.449], [6.759, 9.456, 11.105], [7.807, 5.782, 9.105], [6.113, 8.684, 7.913], [3.04, 1.996, 8.426], [4.213, 2.875, 9.216], [7.004, 6.281, 10.434], [4.323, 5.068, 6.024], [8.114, 9.802, 12.0], [9.75, 9.619, 11.599], [0.427, 2.589, 15.964], [5.189, 3.599, 8.147], [1.469, 1.978, 8.818], [5.562, 2.706, 5.767], [2.75, 6.56, 10.393], [8.28, 10.356, 7.497], [4.348, 3.723, 14.339], [6.818, 10.139, 8.18], [4.544, 0.043, 5.377], [1.454, 1.358, 11.804], [1.258, 1.253, 16.245], [2.915, 0.517, 11.783], [6.855, 10.351, 9.773], [5.759, 1.071, 5.93], [3.595, 9.379, 7.528], [3.015, 8.479, 12.089], [6.092, 5.596, 13.674], [9.48, 6.137, 7.15], [1.647, 2.427, 12.969], [8.721, 3.647, 7.501], [3.735, 7.748, 5.518], [9.742, 9.358, 9.97], [0.486, 8.895, 5.894], [1.402, 2.197, 10.416], [6.931, 7.894, 10.696], [1.92, 6.02, 6.698], [4.563, 8.34, 8.332], [7.778, 5.681, 11.72], [1.916, 9.595, 5.449], [5.438, 5.846, 10.308], [0.292, 7.362, 5.324], [2.835, 8.153, 10.513], [4.532, 5.198, 13.713], [8.717, 0.44, 6.025], [3.476, 9.358, 5.899], [0.119, 4.393, 5.742], [10.071, 3.192, 6.736], [7.685, 5.317, 13.318], [9.642, 1.796, 6.024], [0.574, 0.648, 8.524], [1.703, 9.012, 9.797], [0.077, 0.514, 11.873], [0.843, 0.58, 17.72], [8.234, 5.179, 7.638], [5.428, 9.801, 12.02], [5.866, 0.78, 7.527], [6.425, 6.059, 22.092], [8.182, 9.976, 15.78], [4.677, 7.172, 21.801], [4.69, 5.174, 18.971], [6.424, 4.686, 23.564], [8.274, 1.655, 19.494], [1.178, 3.395, 23.192], [4.485, 7.254, 18.482], [2.927, 4.686, 23.563], [6.42, 0.894, 20.044], [8.177, 8.645, 23.188], [1.314, 10.242, 19.534], [1.179, 9.9, 21.605], [5.66, 5.393, 17.135], [9.847, 6.08, 16.097], [0.77, 10.44, 15.383], [2.925, 6.059, 22.09], [2.926, 9.936, 23.564], [9.926, 0.812, 22.088], [9.926, 4.688, 23.565], [2.927, 2.245, 23.619], [6.427, 7.495, 23.617], [2.161, 7.05, 18.292], [1.178, 4.65, 21.608], [9.854, 9.608, 16.836], [2.815, 1.653, 16.328], [10.09, 0.794, 20.081], [8.523, 4.972, 17.162], [2.942, 0.942, 19.907], [8.175, 4.65, 21.609], [8.177, 3.395, 23.192], [9.342, 3.319, 19.445], [9.927, 2.247, 23.616], [2.926, 7.495, 23.614], [4.677, 1.924, 21.802], [9.927, 7.498, 23.616], [8.382, 8.077, 17.571], [8.469, 0.191, 18.173], [6.433, 5.779, 19.924], [8.175, 9.9, 21.604], [5.676, 8.531, 16.126], [9.342, 6.307, 19.833], [4.085, 3.292, 18.719], [2.601, 8.657, 19.616], [8.176, 7.175, 21.8], [10.236, 8.032, 15.619], [6.854, 3.058, 18.768], [4.545, 6.886, 16.392], [4.654, 10.026, 18.384], [6.711, 8.716, 19.378], [8.683, 8.149, 19.51], [6.426, 0.809, 22.091], [2.919, 5.85, 19.921], [3.646, 9.917, 14.062], [9.926, 9.938, 23.558], [1.178, 8.645, 23.188], [4.676, 9.897, 21.607], [1.178, 1.927, 21.801], [8.085, 4.794, 19.08], [4.994, 1.568, 18.811], [4.677, 4.648, 21.606], [6.427, 2.245, 23.618], [6.427, 9.936, 23.563], [4.677, 8.643, 23.19], [0.565, 5.132, 14.936], [8.176, 1.926, 21.8], [2.926, 0.81, 22.092], [6.801, 9.647, 17.356], [1.176, 7.175, 21.799], [4.691, 8.713, 19.785], [9.926, 6.06, 22.092], [4.677, 3.394, 23.19], [3.744, 6.297, 14.58], [1.4, 3.49, 19.182], [10.299, 8.564, 12.648], [0.554, 6.122, 17.683], [8.474, 8.527, 14.092], [0.018, 8.801, 18.795], [10.289, 3.306, 13.928], [3.129, 5.49, 17.344], [2.777, 8.092, 16.606], [6.738, 3.277, 15.911], [5.877, 1.035, 17.039], [1.599, 8.424, 14.331], [3.904, 10.183, 16.193], [2.431, 4.018, 15.714], [3.943, 2.625, 12.355], [3.903, 5.03, 12.205]]}, "run_times": ["melt and quench of 2 cells with the learned potential PET-MAD, 64 runs (160 atoms): 3,443 to 6,582 s each on 4 vCPUs (AMD EPYC, Intel Xeon).", "r²SCAN relaxation, 127 runs (160 atoms): 231 to 2,718 s each on 16 vCPUs (AMD EPYC, Intel Xeon).", "HSE06 single point, 4 runs (160 atoms): 812 to 946 s each on 16 vCPUs (Intel Xeon)."]}